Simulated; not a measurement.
{"formula": "C8H18N10S2", "space_group": "P-1", "property": "effective masses", "method": {"name": "r²SCAN+rVV10 without spin–orbit coupling or phonons, as the bare bands' conductivity masses, averaged over each edge's carriers at 300 K", "program": "The DFT code and BoltzTraP2 26.3.1"}, "notes": ["A carrier's mass is the harmonic mean over directions.", "The distance to the next band is the least at one k-point, among the states within 0.1 eV of the edge.", "A density-of-states mass gives the effective density of states at 300 K, and can lie under the conductivity mass where a band isn't parabolic.", "Values are capped at 50 mₑ. A heavier mass is only rough, and the interpolation's noise can make it far too light.", "Coordinates of k are in the reciprocal axes of the conventional cell.", "The remaining notes are on the crystal's structure and ground state.", "In a crystal of molecules, the gap in r²SCAN+rVV10 was typically 35 to 45% narrower than by G₀W₀ in our tests."], "caution": "Some of these results are doubtful; see the notes after them.", "structure": {"cell": {"a": 5.739, "b": 7.484, "c": 8.993, "alpha": 113.49, "beta": 97.4, "gamma": 99.4}, "sites": [["C", "2i", 0.1391, 0.0758, 0.3218], ["C", "2i", 0.2285, 0.7739, 0.5382], ["C", "2i", 0.2376, 0.8841, 0.8728], ["C", "2i", 0.2761, 0.5253, 0.1219], ["H", "2i", 0.0193, 0.9272, 0.2745], ["H", "2i", 0.1104, 0.7202, 0.4165], ["H", "2i", 0.1347, 0.8692, 0.9626], ["H", "2i", 0.2382, 0.1254, 0.4485], ["H", "2i", 0.2627, 0.0812, 0.2409], ["H", "2i", 0.3013, 0.039, 0.8926], ["H", "2i", 0.3228, 0.9307, 0.585], ["H", "2i", 0.352, 0.6766, 0.5336], ["H", "2i", 0.3845, 0.8088, 0.8734], ["N", "2i", 0.05, 0.4395, 0.0174], ["N", "2i", 0.3856, 0.4149, 0.1821], ["N", "2i", 0.391, 0.2842, 0.7252], ["N", "2i", 0.4122, 0.713, 0.1784], ["N", "2i", 0.4072, 0.4625, 0.7216], ["S", "2i", 0.0381, 0.7477, 0.6741]], "relaxed_in": "r²SCAN+rVV10", "starting_structure": "a measured one from the Crystallography Open Database"}, "values": {"electron_mass_mₑ": 5.2, "electron_masses_by_direction_mₑ": {"at 4° from a": 2.0, "at 6° from the normal to the ac plane": 18, "at 9° from c": 39}, "electron_density_of_states_mass_mₑ": 6.3, "effective_density_of_conduction_states_at_300_K_per_cm3": 4e+20, "conduction_bottom_at": "zone-boundary point k = (0, 0, 0.5)", "distance_to_the_next_conduction_band_eV": 2.22, "hole_mass_mₑ": 19, "hole_masses_by_direction_mₑ": {"at 12° from the normal to the bc plane": 8.9, "at 13° from b": 31, "at 11° from the normal to the ab plane": "over 50"}, "hole_density_of_states_mass_mₑ": 12, "effective_density_of_valence_states_at_300_K_per_cm3": 9.9e+20, "valence_top_at": "zone-boundary point k = (0.5, −0.5, 0.5)", "distance_to_the_next_valence_band_eV": 0.22}, "ground_state": {"method": "r²SCAN+rVV10", "program": "dft", "energy_above_hull_meV_per_atom": 305, "magnetic_order": "none"}, "notes_on_the_results": {"notes": ["Holes, whose edge lies at the zone-boundary point k = (0.5, −0.5, 0.5): 8.87 mₑ at 12° from the normal to the bc plane, 31.2 at 13° from b and 85 at 11° from the normal to the ab plane, with a harmonic mean of 19.2. Their density-of-states mass, with all bands and valleys, is 11.6 mₑ. At the edge's own wavevector, the next band lies 0.69 eV lower. Among the states within 0.1 eV of the edge, that vertical distance falls to about 0.22 eV.", "HSE06 puts the valence top at zone-boundary point k = (0, 0, 0.5), so the holes' masses may differ from these."], "on_the_method": {"known_error": "We have no test on crystals of molecules or on bands as narrow as its electrons' and holes', whose masses depend strongly on the functional, and whose real carriers often hop as small polarons."}}, "run_times": {"this_property": ["r²SCAN+rVV10 single point with band energies, 4 runs (38 atoms, 36 k-points): from 11 s (bands at 82 k-points) to 25 s (bands at 320 k-points) on 16 vCPUs, summing to 69 s.", "BoltzTraP2, band interpolation and Boltzmann transport (38 atoms, 3 bands, 345 irreducible k-points): 3 s on 4 vCPUs (AMD EPYC).", "Together these used 19 vCPU-minutes."]}}